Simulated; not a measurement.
{"formula": "RuIrO4", "space_group": "Cmmm", "property": "phonon spectrum", "method": {"name": "harmonic phonons by finite displacements in r²SCAN", "program": "The DFT code for the forces and phonopy 4.13 for the dynamical matrices, with our own scripts for the force constants, their interpolation and the sums", "known_error": "In our tests on crystals that r²SCAN makes magnetic metals, the highest optical frequency at Γ, without any longitudinal shift, was typically 4% from the measured one and at worst 19% (12 crystals), but it gave a stable ferromagnet (hcp Co) a large imaginary mode in two programs. Those tests had phonopy's usual interpolation, and not this one, which hasn't been tested against measurement. It's least sure for the softest sound waves, which it can make too stiff or too soft, and so for the displacements, above all in layers, chains or molecules."}, "notes": ["The force constants are from frozen waves at 10 distinct wavevectors, on a superlattice that is at least 10 Å across.", "Its magnetic state has less symmetry than its space group, as has any distortion that comes with it, which can split modes, and where it makes two kinds of one named point, the softer is listed.", "The electrons are smeared by 0.15 eV, which weakens any anomaly that comes from the Fermi surface.", "The sums over the modes are given whether or not the crystal survives to each temperature, and leave out anharmonicity, thermal expansion, the electrons' part and the spins' part.", "The k-points can move a metal's low modes far: in our tests a denser mesh raised one by half in one metal, and made a large imaginary one real in another.", "The spectrum is that of this magnetic state, and weak moments that the real metal lacks could hide an instability.", "An instability that the Fermi surface causes between the calculated wavevectors could be missed, as could a weak one to a uniform strain.", "The Debye temperature is that of a Debye spectrum with the same mean frequency, and can lie far from the usual one, which rests on the sound waves.", "Wavevectors q are in the reciprocal axes of the conventional cell.", "The values leave out spin–orbit coupling.", "The remaining notes are on the crystal's structure and ground state.", "Without a U, r²SCAN can turn an insulating oxide or halide with moments into a metal.", "The magnetic orders were compared without spin–orbit coupling, which is strong on Ru, and can change which is lowest.", "r²SCAN can give a metal moments that are too large, or that the real one lacks, and can choose the wrong order."], "caution": "Some of these results are doubtful; see the notes after them.", "structure": {"cell": {"a": 6.348, "b": 6.344, "c": 3.137}, "sites": [["Ru", "2a", 0, 0, 0], ["Ir", "2c", 0.5, 0, 0.5], ["O", "4h", 0.1919, 0, 0.5], ["O", "4i", 0, 0.307, 0]], "relaxed_in": "r²SCAN", "starting_structure": "a calculated one from the Open Quantum Materials Database"}, "values": {"has_imaginary_modes": false, "highest_frequency_cm-1": 737, "optical_frequencies_at_gamma_cm-1": [187, 195, 256, 275, 408, 420, 438, 520, 561, 642, 675, 698, 701, 708, 714], "frequencies_at_zone_boundary_cm-1": {"q = (1, 0, 0)": [88, 91, 125, 158, 242, 257, 294, 313, 451, 463, 529, 561, 651, 666, 686, 696, 704, 723], "q = (1/2, 1/2, 0)": [122, 147, 151, 167, 182, 233, 334, 344, 432, 439, 565, 573, 597, 620, 691, 702, 711, 723], "q = (1, 0, 1/2)": [175, 179, 216, 217, 281, 336, 359, 360, 363, 380, 546, 588, 609, 627, 628, 642, 718, 737], "q = (0, 0, 1/2)": [175, 192, 217, 242, 289, 339, 361, 369, 376, 399, 525, 579, 603, 622, 627, 642, 717, 725], "q = (1/2, 1/2, 1/2)": [179, 192, 206, 240, 299, 302, 312, 357, 414, 428, 556, 577, 611, 612, 637, 645, 718, 719]}, "dispersion_cm-1": {"(ζ, 0, 0)": {"ζ = 0": [0, 0, 0, 187, 195, 256, 275, 408, 420, 438, 520, 561, 642, 675, 698, 701, 708, 714], "ζ = 1/4*": [27, 51, 97, 186, 199, 262, 270, 408, 425, 429, 537, 557, 628, 667, 698, 699, 701, 720], "ζ = 1/2*": [54, 97, 158, 167, 221, 234, 289, 380, 435, 436, 553, 573, 596, 659, 690, 695, 705, 724], "ζ = 3/4*": [77, 124, 129, 154, 237, 245, 294, 336, 447, 454, 544, 557, 632, 661, 687, 695, 705, 724], "ζ = 1": [88, 91, 125, 158, 242, 257, 294, 313, 451, 463, 529, 561, 651, 666, 686, 696, 704, 723]}, "(0, ζ, 0)": {"ζ = 0": [0, 0, 0, 187, 195, 256, 275, 408, 420, 438, 520, 561, 642, 675, 698, 701, 708, 714], "ζ = 1/4*": [26, 52, 94, 190, 203, 241, 283, 392, 427, 442, 519, 570, 636, 665, 699, 701, 705, 715], "ζ = 1/2*": [54, 94, 162, 177, 206, 231, 297, 357, 437, 452, 521, 584, 625, 653, 696, 701, 703, 719], "ζ = 3/4*": [78, 119, 127, 163, 227, 251, 307, 317, 447, 460, 526, 570, 645, 654, 689, 698, 703, 722], "ζ = 1": [88, 91, 125, 158, 242, 257, 294, 313, 451, 463, 529, 561, 651, 666, 686, 696, 704, 723]}, "(0, 0, ζ)": {"ζ = 0": [0, 0, 0, 187, 195, 256, 275, 408, 420, 438, 520, 561, 642, 675, 698, 701, 708, 714], "ζ = 1/8*": [52, 55, 110, 217, 218, 255, 273, 409, 411, 427, 524, 565, 634, 663, 686, 695, 704, 721], "ζ = 1/4*": [104, 109, 203, 250, 267, 275, 281, 382, 400, 415, 527, 571, 620, 646, 658, 670, 713, 726], "ζ = 3/8*": [151, 160, 236, 254, 265, 339, 342, 352, 373, 411, 526, 575, 608, 630, 636, 649, 717, 725], "ζ = 1/2": [175, 192, 217, 242, 289, 339, 361, 369, 376, 399, 525, 579, 603, 622, 627, 642, 717, 725]}}, "density_of_states": {"bin_width_cm-1": 40, "percent_of_modes": [0, 1, 3, 5, 7, 8, 6, 5, 7, 4, 8, 1, 0, 5, 8, 9, 8, 10, 5]}, "mean_frequency_cm-1": 436, "mean_frequency_by_element_cm-1": {"Ru": 269, "Ir": 208, "O": 535}, "debye_temperature_of_the_mean_frequency_K": 836, "widest_gap_cm-1": 56, "branch_groups": [{"branches": 10, "range_cm-1": [0, 463], "kinetic_energy_percent": {"O": 43, "Ir": 29, "Ru": 28}}, {"branches": 8, "range_cm-1": [519, 737], "kinetic_energy_percent": {"O": 96}}], "zero_point_energy_meV_per_atom": 81.1, "vibrational_free_energy_meV_per_atom": {"50 K": 81, "100 K": 80, "200 K": 74, "298 K": 62, "600 K": -7, "1000 K": -153}, "vibrational_entropy_J_per_K_mol_atoms": {"50 K": 0.5, "100 K": 2.7, "200 K": 8.7, "298 K": 14.6, "600 K": 28.7, "1000 K": 40.7}, "isochoric_heat_capacity_J_per_K_mol_atoms": {"50 K": 1.4, "100 K": 5.3, "200 K": 12.5, "298 K": 17.2, "600 K": 22.4, "1000 K": 24.0}, "isochoric_specific_heat_at_298_K_J_per_g_K": 0.288, "mean_on_site_force_constant_N_per_m": {"Ru": 515, "Ir": 652, "O": 294}, "rms_displacement_along_one_axis_at_298_K_Å": {"Ru": 0.045, "Ir": 0.043, "O": 0.062}, "rms_displacement_along_one_axis_at_0_K_Å": {"Ru": 0.027, "Ir": 0.023, "O": 0.048}, "rms_displacement_by_axis_at_298_K_Å": {"Ru": {"a": 0.046, "b": 0.049, "c": 0.041}, "Ir": {"a": 0.046, "b": 0.045, "c": 0.038}, "O": {"a": 0.066, "b": 0.065, "c": 0.054}}}, "ground_state": {"method": "r²SCAN", "program": "dft", "energy_above_hull_meV_per_atom": 0, "magnetic_order": "antiferromagnetic"}, "notes_on_the_results": {"notes": ["For the interpolation, each force constant is shared among its pair's periodic images, with weights that fall as the seventh power of their distance, and the shares are then adjusted to meet Born and Huang's conditions of rotational invariance and zero stress. That leaves the modes at the superlattice's own wavevectors as they were calculated.", "The zone's boundary is listed only where a wave doubles the cell. The softest mode there has 60% of its kinetic energy on Ir and 31% on Ru, and moves the atoms mostly along b.", "It's calculated as a metal, without LO–TO splitting, so if the real crystal has a gap, the top of each band of modes may be too low.", "The forces are those of its calculated antiferromagnetic order at 0 K.", "The dispersion's lines are in the reciprocal axes of the conventional cell, and run from Γ up to the wave that doubles the primitive cell. A point with * is interpolated, which is least sure for the lowest branches, and can make a real mode imaginary, or an imaginary one real. The moments make some equivalent directions unlike. Each line is only one of those, and its indices don't say which."]}, "run_times": {"this_property": ["r²SCAN single point, 79 runs (spin-polarised): from 24 s (12 atoms, 768 k-points) to 5.8 min (48 atoms, 192 k-points) on 16 vCPUs (AMD EPYC), summing to 3.3 h.", "phonopy, phonon spectrum and thermal properties from given force constants (6 atoms): 1 s on 4 vCPUs (Intel Xeon).", "phonopy, phonon spectrum and thermal properties from given force constants (6 atoms): 2 s on 1 vCPU (Intel Xeon).", "phonopy, phonon density of states from given force constants (6 atoms): 1 s on 1 vCPU (Intel Xeon).", "phonopy, phonon dispersion from given force constants (6 atoms): 1 s on 1 vCPU (Intel Xeon).", "Together these used 53 vCPU-hours."]}}